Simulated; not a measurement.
{"formula": "Ta2Ir2AlSb", "space_group": "I-42d", "property": "Bader charges", "method": {"name": "r²SCAN, with Bader's analysis of the density", "program": "our DFT code", "known_error": "In our tests on over 100 crystals, our DFT code's and VASP's mean charges of an element differed by 0.01 e in the median, and by about 0.3 e at most, in perchlorates, where our DFT code's match a calculation with all the electrons."}, "notes": ["A Bader charge is not an oxidation state: in a salt it's usually smaller, and in an alloy it also counts how the atoms share the space.", "Our own script averages the atoms' charges, and gives any maximum of the density on a bond between two like atoms of a non-metal or metalloid to those atoms.", "The values leave out spin–orbit coupling.", "The remaining notes are on the crystal's structure and ground state.", "In an intermetallic compound, boride, carbide or silicide of a transition metal, the gap in r²SCAN can be too wide as well as too narrow."], "structure": {"cell": {"a": 6.105, "c": 12.215}, "sites": [["Ta", "8c", 0, 0, 0.245], ["Ir", "8d", 0.2427, 0.25, 0.125], ["Al", "4a", 0, 0, 0], ["Sb", "4b", 0, 0, 0.5]], "relaxed_in": "r²SCAN", "starting_structure": "a calculated one from the Open Quantum Materials Database"}, "values": {"mean_charges_e": {"Ta": 1.51, "Ir": -2.53, "Al": 1.93, "Sb": 0.12}, "mean_basin_volumes_Å3": {"Ta": 15.1, "Ir": 27.8, "Al": 6.8, "Sb": 21.2}}, "ground_state": {"method": "r²SCAN", "program": "our DFT code", "energy_above_hull_meV_per_atom": 0, "magnetic_order": "none"}, "run_times": {"this_property": ["Our DFT code, r²SCAN single point with Bader charges (12 atoms, 200 k-points): 60 s on 4 vCPUs (AMD EPYC)."]}}